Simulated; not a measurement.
{"formula": "La6CoPtIn2", "space_group": "P-1", "property": "plasma frequency and Fermi velocity", "method": {"name": "r²SCAN", "program": "The DFT code and BoltzTraP2 26.3.1", "known_error": "In our tests on 28 metals, its plasma frequencies missed the measured ones by 13% in the median and were mostly too high, most of all in the magnets Fe and FeSn, at 1.7 and 2.6 times the measured."}, "notes": ["BoltzTraP2 interpolated the bands from 2457 irreducible k-points. The sums over the Fermi surface are at 300 K, without spin–orbit coupling. The plasma frequency is Drude's, unscreened. All electrons are taken to have one mean free path λ, which isn't calculated. Correlations that make electrons heavier are left out.", "The remaining notes are on the crystal's structure and ground state.", "r²SCAN puts the magnetic metals Cr, Fe and Co too low in energy beside many of their compounds, so one that has been made can seem unstable, most of all where that element is among its competing phases."], "caution": "The crystal's structure or ground state is in some doubt; see the notes after the results.", "values": {"plasma_frequency_eV": 2.21, "rms_fermi_velocity_1e5_m_per_s": 2.91, "resistivity_times_mean_free_path_1e-16_ohm_m2": 31.6, "lowest_plasma_frequency_eV": 1.77, "highest_plasma_frequency_eV": 2.55, "resistivity_times_mean_free_path_along_best_axis_1e-16_ohm_m2": 25.2, "resistivity_times_mean_free_path_along_worst_axis_1e-16_ohm_m2": 46.0}, "structure": {"cell": {"a": 7.531, "b": 7.665, "c": 7.847, "alpha": 121.5, "beta": 116.82, "gamma": 90.16}, "sites": [["La", "2i", 0.1696, 0.6932, 0.9052], ["La", "2i", 0.2543, 0.1702, 0.5012], ["La", "2i", 0.297, 0.2495, 0.078], ["Co", "1a", 0, 0, 0], ["Pt", "1e", 0.5, 0.5, 0], ["In", "2i", 0.2602, 0.745, 0.5177]], "relaxed_in": "r²SCAN", "starting_structure": "a calculated one from the Alexandria database"}, "ground_state": {"method": "r²SCAN", "program": "dft", "energy_above_hull_meV_per_atom": 98, "magnetic_order": "none"}, "notes_on_the_results": {"notes": ["The plasma frequency is 2.55 eV at 7° from [1−10], 2.25 at 10° from [110] and 1.77 at 8° from the normal to the ab plane, with a root mean square of 2.21. On their own k-mesh, these sums have 0.72 states per eV and atom at the Fermi level.", "The resistivity times λ is 25.2 × 10⁻¹⁶ Ω m² at 7° from [1−10], 29.8 at 7° from [110] and 46.0 at 3° from the normal to the ab plane, with a harmonic mean of 31.6.", "The remaining notes are on the crystal's structure and ground state.", "The crystal's relaxation moved far from the starting structure."]}, "run_times": {"this_property": ["r²SCAN single point with band energies, 8 runs (10 atoms, 150 k-points): from 24 s (bands at 320 k-points) to 1.9 min (bands at 868 k-points) on 16 vCPUs, summing to 9.6 min.", "BoltzTraP2, band interpolation and Boltzmann transport, 4 runs (10 atoms, 8 bands): from 4 s (112 irreducible k-points) to 29 s (2,457 irreducible k-points) on 4 vCPUs (AMD EPYC), summing to 43 s.", "Together these used 2.6 vCPU-hours."]}}